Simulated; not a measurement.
{"formula": "SrAgF4", "space_group": "I4/mcm", "property": "effective masses", "method": {"name": "r²SCAN without spin–orbit coupling or phonons, as the bare bands' conductivity masses, averaged over each edge's carriers at 300 K", "program": "The DFT code and BoltzTraP2 26.3.1", "known_error": "We have no test on magnets or on bands as narrow as its electrons' and holes', whose masses depend strongly on the functional, and whose real carriers often hop as small polarons."}, "notes": ["A carrier's mass is the harmonic mean over directions.", "The distance to the next band is the least at one k-point, among the states within 0.1 eV of the edge.", "Spin–orbit coupling splits a degenerate valence top, and can make the holes' density-of-states mass lighter.", "The moments are held in their order, which a real crystal may have lost at 300 K. Another order, even of nearly the same energy, can halve or double a heavy mass.", "Values are capped at 50 mₑ. A heavier mass is only rough, and the interpolation's noise can make it far too light.", "The remaining notes are on the crystal's structure and ground state.", "r²SCAN can choose the wrong magnetic order, or give one to a crystal that really has none."], "caution": "Some of these results are doubtful; see the notes after them.", "values": {"electron_mass_mₑ": "over 50", "electron_masses_by_direction_mₑ": {"in the ab plane": "over 50", "along c": "over 50"}, "electron_density_of_states_mass_mₑ": 28, "effective_density_of_conduction_states_at_300_K_per_cm3": 3.6e+21, "distance_to_the_next_conduction_band_of_its_spin_eV": 0.0, "hole_mass_mₑ": "over 50", "hole_masses_by_direction_mₑ": {"in the ab plane": 36, "along c": "over 50"}, "hole_density_of_states_mass_mₑ": 26, "effective_density_of_valence_states_at_300_K_per_cm3": 3.2e+21, "distance_to_the_next_valence_band_of_its_spin_eV": 0.0}, "structure": {"cell": {"a": 5.756, "c": 11.136}, "sites": [["Ag", "4d", 0, 0.5, 0], ["Sr", "4a", 0, 0, 0.25], ["F", "16l", 0.1873, 0.6873, 0.129]], "relaxed_in": "r²SCAN", "starting_structure": "a calculated one, made by putting other elements into a structure from the Materials Project or the Crystallography Open Database and relaxing it with the learned potential PET-OMat"}, "ground_state": {"method": "r²SCAN", "program": "dft", "energy_above_hull_meV_per_atom": 0, "magnetic_order": "antiferromagnetic"}, "notes_on_the_results": {"notes": ["Electrons: 66 mₑ in the ab plane and 64 along c, with a harmonic mean of 65. Their density-of-states mass, with all bands and valleys, is 27.6 mₑ. Two bands of one spin meet at the edge.", "Holes: 35.9 mₑ in the ab plane and 280 along c, with a harmonic mean of 51. Their density-of-states mass, with all bands and valleys, is 25.6 mₑ. Two bands of one spin meet at the edge.", "The gap of these bands, 1.39 eV, is well under HSE06's, 3.16, so their edges may be other states than the real ones, or have other shapes.", "The magnetic cell is twice as large as the crystal's primitive cell. That folds the bands, so the next band can be the same one, brought from another wavevector.", "The remaining notes are on the crystal's structure and ground state.", "Without a U, the gap in r²SCAN of a compound with moments on an open d shell can be several times too narrow."]}, "run_times": {"this_property": ["r²SCAN single point with band energies, 4 runs (24 atoms, 100 k-points, spin-polarised): from 14 s (bands at 24 k-points) to 97 s (bands at 320 k-points) on 16 vCPUs (AMD EPYC), summing to 3.6 min.", "BoltzTraP2, band interpolation and Boltzmann transport (24 atoms, 8 bands, 27 irreducible k-points): 3 s on 4 vCPUs (AMD EPYC).", "Together these used 59 vCPU-minutes."]}}